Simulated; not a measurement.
{"material": "amorphous SiO₂/largely crystalline HfO₂ with an oxide layer of 75% V and 25% Lu", "family": "dipole layers between amorphous silica and largely crystalline hafnia", "design": {"dopant": "Lu", "codopant": "V", "share": 75}, "added_cations_1e14_per_cm2": {"Lu": 1.81, "V": 5.44}, "method": "Learned potentials made this structure. NEP89 quenched the two films, and PET-MAD relaxed them, and then, with every mass set to 25 u, melted the middle of the stack at 5000 K, held it at 3200 K for 4.5 ps, cooled it to 1400 K in 9 ps and then to 100 K, and relaxed it. r²SCAN at 500 eV (PAW, Γ point, dipole correction) then relaxed it for up to 12 steps, towards 0.12 eV/Å. Atoms tagged 0 stayed where the potentials put them, and those tagged 2 moved as one body. The undoped stacks' and crystalline oxides' values were calculated beforehand in the DFT code, with the same PAW files. A threshold shift is the vacuum step of a blank, which is the same stack with a layer of HfO₂, less this stack's.", "check_against_measurements": "This method missed its check: for six elements, differences between mean shifts were 0.32 V off, where 0.25 was allowed and predicting no change gives 0.44. That supports a large change's direction, and not its size. The other quantities are unchecked. No measured shift was compared for Lu. No measured shift was compared for V.", "limits": "There is no silicon channel, gate metal or fixed charge, and the layer was put at the interface by hand. The potentials have no explicit long-range electrostatics. PET-MAD's energies favour large dipoles more than r²SCAN's do, so it probably exaggerates differences between layers. The slab's free faces can set its gap. The melt's height is fixed by an assumed volume for each oxide, which the added thickness mostly repeats.", "note": "This is one small glass. Its step scatters from glass to glass by 0.6 to 1.2 V, depending on the layer, so only the mean of many is a prediction. A state's shares are as the DFT code divides it among the atoms, and another division would give other shares.", "zero_of_the_shifts": "The blank only adds HfO₂ to HfO₂, which should shift nothing, yet its vacuum step lies 0.26 ± 0.05 V from that of the stack with no layer, for an unknown cause. So the zero of these shifts is unsure by about that much, and those from the blank were mostly more negative than the measured ones. This layer's mean shift is negative from the blank and positive from the stack with no layer, so the calculation doesn't show which way it moves a threshold.", "threshold_shift_of_all_cells_V": {"mean": -0.112, "standard_error": 0.066, "cells": 127, "mean_from_the_stack_with_no_layer": 0.15}, "r2SCAN": {"vacuum_step_hafnia_less_silica_eV": -1.648, "slab_gap_eV": 2.119, "highest_filled_state_shares": {"O": 0.95, "Si": 0.0, "Hf": 0.05, "V": 0.0, "Lu": 0.0}, "lowest_empty_state_shares": {"O": 0.27, "Si": 0.0, "Hf": 0.02, "V": 0.7, "Lu": 0.0}, "threshold_shift_V": 0.128, "largest_force_left_eV_per_angstrom": 0.586, "dopants": {"Lu": {"effective_coordination_number": 5.17, "oxygen_bond_angstrom": 2.182, "share_of_its_oxygens_on_Si": 0.36, "share_of_its_oxygens_on_Hf": 0.45}, "V": {"effective_coordination_number": 3.86, "oxygen_bond_angstrom": 1.715, "share_of_its_oxygens_on_Si": 0.22, "share_of_its_oxygens_on_Hf": 0.48}}, "Si_O_Si_bridges": 42, "oxygens_on_one_Si": 12, "O_O_bonds": 0}, "structure_from_the_learned_potentials": {"cell_angstrom": [10.5, 10.5, 30.0], "elements": "O Si O Si O O O Si O O Si Si O O Si Si O Si O Si O O O O O O Si O O Si Si O Si O O O O O O O O O Si O Si Si Si Si O O O O O O O O Si Si O O O O Si Si O O Si O O O O Si O O Hf O Hf O O O O O O O Hf Hf O Hf O O O O O O O O O O O Hf O Hf O O O Hf Hf O Hf O Hf O O O O Hf O O O O O Hf Hf Hf O Hf O Hf O O O O O Hf Hf O Hf Hf Hf O Hf O Hf O O V O O O O O Lu O O O V O O O O V O Lu O V O O V V O", "tags": "10011010111001110001011000111001110010000001100101111000100010110011111012112111111111122212211122222221211122212221212122211111222121122221112211111111111111111111111111", "positions_angstrom": [[8.215, 0.014, 12.952], [8.084, 5.656, 6.693], [2.458, 1.23, 7.89], [2.422, 0.734, 15.123], [3.973, 5.842, 9.942], [4.621, 7.228, 5.598], [2.54, 3.403, 9.856], [8.967, 0.831, 7.278], [2.75, 7.379, 13.222], [5.955, 8.962, 10.991], [3.401, 4.503, 10.727], [7.81, 8.662, 6.895], [7.625, 8.585, 8.528], [8.701, 6.421, 11.009], [1.788, 6.54, 12.231], [6.793, 9.448, 9.673], [8.011, 5.58, 8.322], [2.859, 3.557, 5.86], [8.404, 7.239, 6.366], [9.224, 6.002, 12.522], [5.014, 1.647, 7.336], [0.253, 6.481, 12.802], [9.36, 1.89, 11.45], [6.356, 9.006, 6.263], [0.539, 3.223, 8.058], [4.599, 8.04, 8.062], [5.79, 2.62, 11.189], [9.226, 4.125, 10.045], [8.209, 6.551, 13.674], [5.016, 5.669, 6.012], [3.93, 6.607, 8.488], [7.725, 0.118, 10.307], [1.234, 7.4, 9.304], [2.412, 5.067, 11.906], [9.648, 1.973, 6.329], [4.716, 5.544, 7.59], [1.431, 0.812, 10.378], [10.43, 6.488, 9.046], [6.643, 5.344, 5.928], [5.637, 10.237, 8.852], [2.336, 6.854, 8.246], [2.965, 3.714, 7.472], [6.07, 1.26, 8.483], [7.177, 3.271, 11.674], [7.118, 6.945, 14.833], [10.417, 3.417, 6.539], [4.815, 8.59, 6.532], [8.787, 0.354, 11.53], [9.85, 0.458, 8.572], [9.995, 9.877, 11.055], [5.507, 9.456, 13.495], [3.052, 2.088, 12.067], [1.721, 7.316, 10.827], [3.967, 4.629, 5.266], [7.546, 1.38, 7.836], [0.984, 8.976, 9.138], [5.244, 10.056, 12.026], [3.644, 0.997, 6.748], [3.87, 9.921, 6.317], [9.304, 4.615, 6.309], [4.701, 3.792, 11.394], [1.226, 3.705, 5.557], [9.089, 5.684, 9.566], [8.769, 3.388, 11.428], [8.76, 9.914, 6.49], [3.258, 1.998, 5.501], [0.316, 10.308, 9.711], [0.613, 6.512, 16.017], [5.879, 2.363, 9.61], [9.276, 4.371, 12.626], [3.358, 9.937, 15.141], [2.073, 2.758, 8.424], [9.891, 2.206, 18.772], [3.17, 9.038, 22.913], [8.348, 3.718, 19.338], [5.038, 7.56, 20.976], [1.418, 7.924, 23.198], [6.21, 9.862, 20.145], [1.386, 2.529, 21.081], [4.383, 4.989, 20.53], [3.13, 2.166, 15.623], [9.828, 4.99, 18.712], [4.935, 2.342, 21.031], [9.147, 1.012, 16.142], [3.189, 3.397, 20.494], [3.186, 6.598, 20.41], [6.793, 1.962, 18.782], [10.169, 0.011, 24.301], [8.417, 4.108, 24.727], [4.916, 4.108, 24.734], [9.965, 9.826, 18.221], [8.42, 1.302, 24.676], [1.421, 9.362, 24.725], [7.377, 9.935, 17.716], [5.536, 6.733, 14.567], [6.698, 4.878, 19.038], [10.168, 9.038, 22.912], [8.417, 9.36, 24.727], [4.918, 6.551, 24.677], [3.17, 5.258, 24.303], [10.165, 1.261, 22.716], [3.17, 0.007, 24.304], [1.415, 6.552, 24.67], [8.352, 2.528, 21.014], [1.414, 1.304, 24.673], [10.313, 1.276, 20.609], [5.025, 8.714, 19.03], [8.282, 3.456, 17.171], [6.669, 0.009, 24.303], [3.171, 3.788, 22.912], [8.417, 2.672, 23.201], [8.517, 5.181, 20.828], [6.664, 3.789, 22.914], [3.17, 1.261, 22.721], [4.919, 9.359, 24.73], [10.427, 6.01, 20.509], [6.663, 6.512, 22.721], [3.167, 8.68, 19.597], [6.666, 9.04, 22.911], [1.345, 7.566, 21.046], [10.168, 6.51, 22.717], [8.417, 7.924, 23.201], [6.667, 5.257, 24.305], [1.158, 8.742, 19.271], [4.501, 6.762, 18.397], [8.319, 8.966, 19.384], [7.271, 8.398, 15.428], [4.098, 8.218, 14.341], [1.421, 4.11, 24.727], [3.17, 6.511, 22.719], [4.922, 1.302, 24.679], [3.358, 7.295, 16.045], [8.42, 6.549, 24.671], [5.884, 5.723, 17.478], [6.761, 6.344, 20.642], [10.169, 3.786, 22.912], [4.918, 7.921, 23.202], [1.42, 2.672, 23.2], [10.169, 5.258, 24.3], [9.916, 7.618, 19.332], [6.664, 1.185, 20.678], [8.596, 0.088, 20.516], [4.917, 2.671, 23.204], [6.667, 1.263, 22.719], [4.959, 4.086, 16.791], [0.197, 9.779, 16.625], [9.862, 9.139, 15.401], [5.617, 1.145, 11.892], [3.593, 10.004, 11.835], [1.447, 8.653, 17.17], [1.236, 0.658, 16.263], [9.525, 5.264, 16.634], [4.772, 10.422, 17.89], [8.107, 7.799, 21.09], [1.029, 10.345, 20.347], [2.024, 6.709, 16.882], [2.453, 4.815, 16.661], [0.1, 3.424, 16.16], [6.856, 7.5, 18.843], [1.663, 0.688, 13.656], [6.27, 0.701, 17.557], [6.332, 1.126, 15.964], [7.761, 10.275, 14.905], [1.847, 6.632, 18.63], [9.614, 2.372, 16.993], [1.76, 5.038, 20.61], [3.14, 2.966, 18.495], [2.306, 0.729, 11.97], [3.37, 3.436, 16.857], [7.48, 5.948, 16.153]]}, "structure_after_r2SCAN": {"cell_angstrom": [10.5, 10.5, 30.0], "elements": "O Si O Si O O O Si O O Si Si O O Si Si O Si O Si O O O O O O Si O O Si Si O Si O O O O O O O O O Si O Si Si Si Si O O O O O O O O Si Si O O O O Si Si O O Si O O O O Si O O Hf O Hf O O O O O O O Hf Hf O Hf O O O O O O O O O O O Hf O Hf O O O Hf Hf O Hf O Hf O O O O Hf O O O O O Hf Hf Hf O Hf O Hf O O O O O Hf Hf O Hf Hf Hf O Hf O Hf O O V O O O O O Lu O O O V O O O O V O Lu O V O O V V O", "tags": "10011010111001110001011000111001110010000001100101111000100010110011111012112111111111122212211122222221211122212221212122211111222121122221112211111111111111111111111111", "positions_angstrom": [[8.172, -0.128, 12.904], [8.084, 5.656, 6.693], [2.458, 1.23, 7.89], [2.186, 0.085, 14.948], [3.967, 5.79, 9.934], [4.621, 7.228, 5.598], [2.566, 3.326, 9.859], [8.967, 0.831, 7.278], [2.853, 7.156, 13.182], [5.972, 8.89, 10.941], [3.393, 4.446, 10.72], [7.81, 8.662, 6.895], [7.625, 8.585, 8.528], [8.69, 6.372, 11.0], [1.773, 6.458, 12.201], [6.794, 9.439, 9.653], [8.011, 5.58, 8.322], [2.859, 3.557, 5.86], [8.404, 7.239, 6.366], [9.204, 5.93, 12.499], [5.014, 1.647, 7.336], [0.222, 6.446, 12.778], [9.334, 1.837, 11.483], [6.356, 9.006, 6.263], [0.539, 3.223, 8.058], [4.599, 8.04, 8.062], [5.759, 2.546, 11.222], [9.203, 4.088, 10.046], [8.048, 6.382, 13.583], [5.016, 5.669, 6.012], [3.93, 6.607, 8.488], [7.719, 0.107, 10.291], [1.235, 7.4, 9.307], [2.318, 4.973, 11.832], [9.648, 1.973, 6.329], [4.716, 5.544, 7.59], [1.408, 0.827, 10.322], [10.43, 6.488, 9.046], [6.643, 5.344, 5.928], [5.637, 10.237, 8.852], [2.336, 6.854, 8.246], [2.965, 3.714, 7.472], [6.07, 1.26, 8.483], [7.152, 3.21, 11.696], [6.878, 6.333, 14.723], [10.417, 3.417, 6.539], [4.815, 8.59, 6.532], [8.774, 0.299, 11.521], [9.85, 0.458, 8.572], [9.998, 9.851, 11.037], [5.405, 9.25, 13.38], [2.919, 1.946, 12.239], [1.719, 7.302, 10.833], [3.967, 4.629, 5.266], [7.546, 1.38, 7.836], [0.984, 8.976, 9.138], [5.183, 9.959, 11.941], [3.644, 0.997, 6.748], [3.87, 9.921, 6.317], [9.304, 4.615, 6.309], [4.64, 3.692, 11.446], [1.226, 3.705, 5.557], [9.094, 5.657, 9.558], [8.744, 3.332, 11.424], [8.76, 9.914, 6.49], [3.258, 1.998, 5.501], [0.302, 10.301, 9.692], [0.469, 5.816, 15.612], [5.862, 2.332, 9.636], [9.269, 4.304, 12.627], [3.2, 9.359, 15.024], [2.073, 2.758, 8.424], [9.495, 1.447, 18.454], [2.74, 8.191, 22.566], [7.914, 2.964, 18.978], [4.628, 6.816, 20.672], [0.987, 7.077, 22.851], [5.813, 9.111, 19.77], [0.986, 1.717, 20.731], [4.042, 4.205, 20.326], [2.869, 1.52, 15.409], [9.506, 4.18, 18.46], [4.516, 1.529, 20.693], [8.924, 0.298, 15.83], [2.798, 2.627, 20.194], [2.806, 5.792, 20.088], [6.424, 1.265, 18.474], [9.738, -0.836, 23.954], [7.987, 3.261, 24.38], [4.486, 3.261, 24.388], [9.617, 9.104, 17.925], [7.989, 0.455, 24.329], [0.99, 8.515, 24.378], [7.12, 9.272, 17.342], [5.346, 5.752, 14.608], [6.354, 4.194, 18.561], [9.737, 8.191, 22.565], [7.986, 8.513, 24.38], [4.487, 5.704, 24.331], [2.739, 4.411, 23.956], [9.735, 0.414, 22.37], [2.74, -0.84, 23.957], [0.985, 5.705, 24.323], [7.933, 1.747, 20.669], [0.984, 0.457, 24.327], [9.904, 0.48, 20.27], [4.592, 7.953, 18.716], [8.022, 2.786, 16.77], [6.238, -0.838, 23.956], [2.74, 2.941, 22.565], [7.986, 1.826, 22.854], [8.048, 4.391, 20.476], [6.234, 2.942, 22.567], [2.739, 0.414, 22.374], [4.488, 8.512, 24.384], [9.997, 5.215, 20.199], [6.232, 5.665, 22.374], [2.743, 7.882, 19.278], [6.235, 8.193, 22.564], [0.921, 6.742, 20.69], [9.737, 5.663, 22.37], [7.986, 7.077, 22.854], [6.236, 4.41, 23.958], [0.752, 7.963, 18.947], [4.154, 5.869, 18.256], [7.909, 8.189, 19.059], [6.402, 7.84, 15.155], [4.242, 7.787, 14.392], [0.99, 3.263, 24.38], [2.739, 5.664, 22.373], [4.491, 0.455, 24.333], [3.293, 6.815, 15.986], [7.989, 5.702, 24.324], [5.521, 5.135, 17.024], [6.272, 5.538, 20.252], [9.739, 2.939, 22.565], [4.488, 7.074, 22.855], [0.989, 1.825, 22.853], [9.739, 4.411, 23.953], [9.508, 6.826, 18.976], [6.265, 0.419, 20.349], [8.18, -0.697, 20.183], [4.487, 1.824, 22.857], [6.236, 0.416, 22.373], [4.782, 3.341, 16.491], [-0.201, 9.086, 16.326], [9.325, 8.377, 15.222], [5.586, 1.055, 11.903], [3.581, 9.942, 11.598], [1.072, 7.959, 16.836], [0.939, -0.079, 15.99], [9.413, 4.579, 16.397], [4.458, 9.623, 17.524], [7.657, 6.986, 20.723], [0.599, 9.52, 20.076], [1.835, 6.065, 16.544], [2.34, 4.24, 16.286], [-0.04, 2.71, 15.984], [6.412, 6.817, 18.449], [1.532, 0.134, 13.448], [5.94, -0.016, 17.269], [6.015, 0.517, 15.714], [7.406, 9.668, 14.653], [1.469, 5.874, 18.223], [9.338, 1.681, 16.687], [1.374, 4.252, 20.238], [2.84, 2.317, 18.177], [2.26, 0.58, 11.888], [3.163, 2.804, 16.566], [7.454, 5.503, 16.039]]}, "run_times": ["melt and quench of 2 cells with the learned potential PET-MAD, 64 runs (170 atoms): 2,165 to 5,495 s each on 4 vCPUs (AMD EPYC, Intel Xeon).", "r²SCAN relaxation, 128 runs (170 atoms): 115 to 897 s each on 16 vCPUs (AMD EPYC, Intel Xeon).", "HSE06 single point, 4 runs (170 atoms): 672 to 1,406 s each on 16 vCPUs (AMD EPYC, Intel Xeon)."]}